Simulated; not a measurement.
{"formula": "Tl2Mo9S11", "space_group": "R-3", "property": "orbital make-up of the electronic states", "method": {"name": "r²SCAN, with Löwdin's projections of the states", "program": "our DFT code", "known_error": "In our tests on 61 crystals, our DFT code and VASP agreed within 0.05 eV on a centre and 1 point on a share nine times in ten, but another choice of orbitals often changes a share by 10 to 60% of itself, and typically moves a centre by 0.1 eV, or by 0.3 for an early metal's d and 0.7 for a metal's p."}, "notes": ["Our DFT code projects the states on free atoms' orbitals, made orthogonal by Löwdin's method, and our own script averages over energy, so counts and shares are approximate.", "A shell's centre is the mean energy of the middle 80% of its filled states, over all its element's atoms, and its marks are the means around their 10% and 90% points. Its count includes its share of the bonds, so a formally empty shell has one too.", "Energies are from the Fermi level, and states are counted down to −17 eV. A shell may have gaps between its marks, so its centre is a mean and needn't be a level. Weight in a distant band can pull a mark far out, and the centre too.", "Densities of states are of both spins, and are converged to about 5%, except beside narrow peaks and in dips. Those at the Fermi level are averaged over about 0.1 eV, so beside a steep edge they take in its tail.", "The rest of the states lies in shells that aren't named, such as most elements' outer s, or in no orbital, as between the atoms. Most metals' empty p shells aren't projected on, so their neighbours' counts and shares take in part of that weight.", "These states are calculated without spin–orbit coupling, which would split Tl 6p."], "caution": "The crystal's structure or ground state is in some doubt; see the notes after the results.", "values": {"filled_shells": {"Tl 6s": {"electrons_per_atom": 1.9, "centre_eV": -5.03, "lower_mark_eV": -6.7, "upper_mark_eV": -2.4}, "Tl 6p": {"electrons_per_atom": 0.9, "centre_eV": null, "lower_mark_eV": null, "upper_mark_eV": -1.0}, "Mo 4d": {"electrons_per_atom": 5.1, "centre_eV": -2.67, "lower_mark_eV": -6.7, "upper_mark_eV": -0.5}, "S 3p": {"electrons_per_atom": 4.5, "centre_eV": -3.72, "lower_mark_eV": -5.7, "upper_mark_eV": -1.3}}, "states_at_the_fermi_level_per_eV_per_atom": 0.38, "mean_states_per_eV_per_atom_in_ranges_from_the_fermi_level": {"−1.5 to 0 eV": 0.76, "−0.3 to 0 eV": 0.49, "0 to 0.3 eV": 0.41, "0 to 1.5 eV": 0.14}, "shares_at_the_fermi_level_percent": {"Mo 4d": 66, "S 3p": 29, "Tl 6p": 1, "Tl 6s": 1, "the rest": 3}, "states_at_the_fermi_level_per_eV_per_atom_of_its_element": {"Tl 6s": 0.022, "Tl 6p": 0.052, "Mo 4d": 0.61, "S 3p": 0.22}}, "structure": {"cell": {"a": 9.408, "c": 35.406}, "sites": [["Tl", "6c", 0, 0, 0.1673], ["Tl", "6c", 0, 0, 0.2697], ["Mo", "18f", 0.0095, 0.8414, 0.4693], ["Mo", "18f", 0.0128, 0.8462, 0.5949], ["Mo", "18f", 0.0117, 0.8423, 0.032], ["S", "6c", 0, 0, 0.0844], ["S", "6c", 0, 0, 0.3527], ["S", "18f", 0.019, 0.6401, 0.6399], ["S", "18f", 0.0189, 0.6421, 0.0777], ["S", "18f", 0.0203, 0.6492, 0.199]], "relaxed_in": "r²SCAN", "starting_structure": "a measured one from the Crystallography Open Database"}, "ground_state": {"method": "r²SCAN", "program": "our DFT code", "energy_above_hull_meV_per_atom": 8, "magnetic_order": "ferromagnetic", "kind_of_order_is_decided_in_this_method": false}, "notes_on_the_results": {"notes": ["Part of Tl 6p lies far down, among the s bands, which pull its lower mark down to −13.6 eV, and can pull its centre too, which comes out at −5.19 eV, so neither is given as a value.", "Within 1.5 eV of the Fermi level the density of states, per eV and atom and averaged over about 0.1 eV, is highest (1.15) at −0.90 eV. It stays above half of that from −1.53 to −0.23 eV, which reaches beyond those 1.5 eV. Unaveraged, it is under 0.002, as in a gap or a very light band, from about +0.38 to +1.33 eV.", "The remaining notes are on the crystal's structure and ground state.", "The magnetic order is undecided, since the lowest states are too close to rank with confidence. DFT often gives a metal weak moments that the real one lacks, so this one's may not be real.", "The ground state's Fermi level lies about 0.4 eV below a gap of about 1.0 eV, with 6 holes between them for every 44 atoms."]}, "run_times": {"this_property": ["Our DFT code, r²SCAN single point with density of states (44 atoms, 5×5×5 k-mesh, 9×9×9 k-mesh for the density of states, spin-polarised): 11 min on 16 vCPUs (Intel Xeon)."]}}